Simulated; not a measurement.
{"formula": "Ba3Fe2PtO9", "space_group": "P6_3mc", "property": "surface energy and band edges", "of": {"face": "(1 0 -1 2)", "terminations": ["2 O, with Fe at 0.19 Å beneath it as cut", "O, with Ba at 0.09 Å, Fe3PtO8 at 0.71 Å, Ba at 1.35 Å, O at 1.45 Å and PtO2 at 2.12 Å beneath it as cut"]}, "method": {"name": "r²SCAN on a slab, with HSE06 for the band edges that are marked so", "program": "dft"}, "notes": ["The cut breaks 24.6 Ba–O (2.84 to 2.97 Å), 7.2 Fe–O (1.81 to 1.98 Å) and 1.0 Pt–O (1.99 Å) bonds per nm², for the two new faces together.", "The slab's two sides differ, so its energy and stress are their means, and any pair of numbers is in the order of the terminations.", "The slab is bare and stoichiometric. A learned potential (PET-OMat) chose its cut and starting positions, from which r²SCAN relaxed it, with its middle held.", "The values leave out spin–orbit coupling.", "The remaining notes are on the crystal's structure and ground state.", "With spin–orbit coupling a gap in r²SCAN is usually too narrow, so it needn't be nearer the real one than the gap without.", "r²SCAN can choose the wrong magnetic order, or give one to a crystal that really has none."], "caution": "Some of these results are doubtful; see the notes after them.", "values": {"mean_surface_energy_J_per_m2": null, "ionisation_energy_eV": null, "electron_affinity_eV": null}, "structure": {"cell": {"a": 5.688, "c": 14.069}, "sites": [["Ba", "2a", 0, 0, 0], ["Ba", "2b", "1/3", "2/3", 0.1594], ["Ba", "2b", "1/3", "2/3", 0.8368], ["Fe", "2a", 0, 0, 0.253], ["Fe", "2b", "1/3", "2/3", 0.5973], ["Pt", "2b", "1/3", "2/3", 0.4068], ["O", "6c", 0.1656, 0.8344, 0.3237], ["O", "6c", 0.175, 0.825, 0.6628], ["O", "6c", 0.4818, 0.5182, 0.5026]], "relaxed_in": "r²SCAN", "starting_structure": "a guess, made by putting other elements into another crystal's structure, and relaxing or resizing it with learned potentials", "slab": {"atoms": 150, "thickness_A": 20.2, "surface_cell": {"a": 5.69, "b": 17.18, "gamma": 90.0}}}, "ground_state": {"method": "r²SCAN", "program": "dft", "energy_above_hull_meV_per_atom": 2, "magnetic_order": "antiferromagnetic"}, "notes_on_the_results": {"notes": ["Those differ slightly, which adds to the error of any difference between the runs, and can by itself fail a check.", "The slab, or the cell that it's set against, may not have kept the crystal's state of spins and orbitals, since the slab has under a quarter of that cell's gap. So its figures are unreliable, and none is given as a value.", "In r²SCAN+U (U = 2.5 eV on Fe) the crystal has a gap of 0.22 eV. Here it's relaxed and cut without the U, which our slabs keep only for closed shells, or for magnets with a clear gap. The slab's d or f electrons may still have settled in other orbitals than the crystal's, which isn't checked directly.", "The remaining notes are on the crystal's structure and ground state.", "The ground state's band edges weren't searched for again with spin–orbit coupling, so its gap with that may be too wide.", "Without a U, the gap in r²SCAN of a compound with moments on an open d shell can be several times too narrow."], "on_the_method": {"known_error": "None applies, since it gives no value."}}, "run_times": {"this_property": ["The learned potential PET-OMat, first guess at the structure, which DFT may not use (30 atoms): 10 s on 4 vCPUs (AMD EPYC).", "The learned potential PET-OMat, screening and relaxations of candidate slabs, 5 runs: from 90 s (at most 96 atoms, 1 face) to 10 min (at most 200 atoms, 10 faces) on 16 vCPUs (AMD EPYC), summing to 20 min.", "r²SCAN single point, 23 runs (spin-polarised): from 40 s (30 atoms, 75 k-points) to 27 min (150 atoms, 10 k-points, cell with vacuum) on 16 vCPUs, summing to 3.3 h.", "r²SCAN single point, 7 runs (150 atoms, 40 k-points, spin-polarised, cell with vacuum): 8.9 to 42 min each on 32 vCPUs, summing to 2.9 h.", "r²SCAN relaxation in a fixed cell, 6 runs (spin-polarised, cell with vacuum): from 8.6 min (90 atoms, 21 k-points, 5 steps) to 27 min (90 atoms, 8 k-points, 23 steps) on 16 vCPUs (Intel Xeon), summing to 1.7 h.", "r²SCAN relaxation in a fixed cell, 2 runs (150 atoms, 21 k-points, spin-polarised, cell with vacuum): 16 min (8 steps) and 19 min (7 steps) on 32 vCPUs (Intel Xeon).", "r²SCAN single point with band energies (150 atoms, 40 k-points, bands at 18 k-points, spin-polarised, cell with vacuum): 30 min on 32 vCPUs (Intel Xeon).", "r²SCAN single point with band energies (30 atoms, 32 k-points, bands at 1 k-point, spin-polarised): 48 s on 4 vCPUs (Intel Xeon).", "r²SCAN single point with band energies, 2 runs (spin-polarised): 20 s (30 atoms, 50 k-points, bands at 1 k-point) and 14 min (150 atoms, 10 k-points, bands at 18 k-points, cell with vacuum) on 16 vCPUs (Intel Xeon).", "HSE06 single point, 2 runs (30 atoms, 32 k-points, spin-polarised): 2.6 to 3.0 min each on 16 vCPUs (Intel Xeon).", "HSE06 single point, 3 runs (90 atoms, spin-polarised, cell with vacuum): from 14 min (6 k-points) to 53 min (8 k-points) on 32 vCPUs (Intel Xeon), summing to 94 min.", "PBEsol+U single point (30 atoms, 9 k-points, spin-polarised): 20 s on 4 vCPUs (Intel Xeon).", "r²SCAN single point (60 atoms, 25 k-points, spin-polarised, cell with vacuum): 6.5 min on 16 vCPUs (Intel Xeon).", "Together these used 269 vCPU-hours.", "These runs were for 8 cuts of its faces together."]}}